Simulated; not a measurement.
{"formula": "OsBr5Cl", "space_group": "P-1", "property": "band gap", "method": {"name": "HSE06, without phonons or spin–orbit coupling", "program": "dft", "known_error": "In our one test on a magnet of a 4d or 5d metal HSE06's gap was about 2 eV wider than the measured one, and in 44 magnetic insulators of 3d metals it missed by 0.7 eV on average."}, "notes": ["Whether the gap is direct is judged in the zone of the magnetic cell, which is twice as large as the crystal's primitive cell and folds its bands.", "HSE06 with spin–orbit coupling isn't set up here for magnets.", "Spin–orbit coupling, which is left out, may change this gap.", "The remaining notes are on the crystal's structure and ground state.", "The ground state's two gaps alone don't show whether spin–orbit coupling has inverted the bands.", "The magnetic orders were compared without spin–orbit coupling, which is strong on Os, and can change which is lowest.", "r²SCAN+rVV10 can choose the wrong magnetic order, or give one to a crystal that really has none."], "structure": {"cell": {"a": 6.71, "b": 7.478, "c": 9.076, "alpha": 103.71, "beta": 112.01, "gamma": 86.77}, "sites": [["Os", "1a", 0, 0, 0], ["Os", "1b", 0, 0, 0.5], ["Br", "2i", 0.0568, 0.1467, 0.2954], ["Br", "2i", 0.181, 0.7214, 0.0687], ["Br", "2i", 0.2177, 0.2602, 0.7143], ["Br", "2i", 0.2952, 0.5307, 0.6101], ["Br", "2i", 0.3331, 0.8318, 0.5221], ["Cl", "2i", 0.3222, 0.1365, 0.053]], "relaxed_in": "r²SCAN+rVV10", "starting_structure": "a calculated one from the Alexandria database"}, "values": {"band_gap_eV": 0.71, "gap_type": "indirect", "least_direct_gap_eV": 0.79, "band_gap_with_spin_orbit_eV": null}, "ground_state": {"method": "r²SCAN+rVV10", "program": "dft", "energy_above_hull_meV_per_atom": 70, "band_gap_eV": 0.16, "band_gap_with_spin_orbit_eV": 0.1, "magnetic_order": "antiferromagnetic"}, "run_times": {"this_property": ["HSE06 single point with band energies, 3 runs (28 atoms, 12 k-points, spin-polarised): from 1.8 min (bands at 11 k-points) to 3.4 min (bands at 7 k-points) on 32 vCPUs (Intel Xeon), summing to 7.2 min.", "PBEsol+U single point, 2 runs (28 atoms, 4 k-points, spin-polarised): 13 s each on 4 vCPUs (Intel Xeon).", "PBEsol+U search for the lowest filling of the orbitals (28 atoms, 4 k-points, spin-polarised, light settings): 43 s on 4 vCPUs (Intel Xeon).", "Together these used 3.9 vCPU-hours."]}}